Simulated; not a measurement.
{"formula": "CuC8H16S4I", "space_group": "I4", "property": "relaxed structure and formation energy", "method": {"name": "r²SCAN+rVV10", "program": "dft", "known_error": "On molecular and organic crystals with hydrogen in our tests, none with a Hubbard U, it put 14 formation energies 0.1 eV per atom below their measured enthalpies, and made volumes 5% too small, on average. Its competing phases and elements may have used any of our builds. Put on one zero, their energies agreed within 0.13 meV per atom in nine of ten, but about one magnetic run in fifty ended in another state."}, "notes": ["The values with spin–orbit coupling rest on a further run, with no atom moved. All the others leave it out.", "The hull is built from a list of measured and predicted phases of these elements, in the same method. Most of those were relaxed by a learned potential and then loosely by DFT, which in a few left the potential's cell as it was.", "In our tests the cohesive energies of 22 transition metals missed by 0.4 eV per atom on average, and a compound carries its elements' errors in proportion.", "The formation energy leaves out zero-point energy, which matters with so much hydrogen.", "The cohesive energy is relative to free atoms, and not to free molecules.", "An organic compound can lie far above the hull and still keep, since its bonds change only over high barriers.", "A label such as C1 counts that element's sites, in the structure's order.", "Our list of phases has no other structure of this formula, so none was compared.", "r²SCAN binds monovalent Cu in halides too weakly against divalent Cu and the metal, by 0.3 to 0.5 eV for each Cu atom in our tests against measurement. So it makes the real CuCl, CuBr and CuI unstable, and halides with less Cu too stable.", "r²SCAN+rVV10 puts Cu's and Ag's filled d levels too high, so such a compound's gap is typically 0.6 to 1.1 eV too narrow, and can close."], "values": {"formation_energy_eV_per_atom": -0.125, "energy_above_hull_meV_per_atom": 68, "cohesive_energy_eV_per_atom": 4.02, "band_gap_eV": 2.61, "gap_is_direct": false, "least_direct_gap_eV": 2.66, "density_g_per_cm3": 2.24, "volume_Å3_per_atom": 10.64, "magnetic_order": "none", "formation_energy_with_spin_orbit_eV_per_atom": -0.124, "band_gap_with_spin_orbit_eV": 2.6, "least_direct_gap_with_spin_orbit_eV": 2.65, "dimensions_of_bonding": 0, "is_polar": true, "nearest_neighbours_Å": {"C–H": 1.09, "C–S": 1.81, "Cu–S": 2.47, "Cu–I": 2.62}, "neighbours": {"Cu": "4 S at 2.47 Å and 1 I at 2.62 Å [CuS₄I square pyramid]", "C1 and C2": "2 H at 1.09 Å (107 to 110° apart), 1 C at 1.52 Å and 1 S at 1.81 to 1.82 Å (C–C–S 110 to 115°)", "H1, H2, H3 and H4": "1 C at 1.09 Å", "S": "2 C at 1.81 and 1.82 Å (101° apart) and 1 Cu at 2.47 Å", "I": "1 Cu at 2.62 Å"}, "lowest_mixture_of_other_formulas": [{"formula": "CH4", "space_group": "I-43m", "share_of_atoms": 0.667, "formation_energy_eV_per_atom": -0.258, "structure_is_from": "the Materials Project"}, {"formula": "C", "share_of_atoms": 0.133}, {"formula": "CuS2", "space_group": "Pnnm", "share_of_atoms": 0.1, "formation_energy_eV_per_atom": -0.214, "structure_is_from": "the Materials Project"}, {"formula": "S", "share_of_atoms": 0.067}, {"formula": "I2", "share_of_atoms": 0.033}], "energy_above_that_mixture_meV_per_atom": 68}, "measured": ["Measured at 150 K: a = 8.905 Å and c = 8.331 Å (Brooks et al., Journal of the Chemical Society, Dalton Transactions, 2001; COD 7010352). The relaxed volume is 3.3% smaller. In the measured cell, the relaxed fractional coordinates put every atom but H within 0.10 Å of its measured place, and every H within 0.18 Å. A measured place of H is often rough, above all where it was found with X-rays, which hardly see H and put it too near the atom that it is bonded to.", "Measured: volume 11.01 Å³/atom (150 K, diffraction)."], "structure": {"cell": {"a": 8.807, "c": 8.234}, "sites": [["Cu", "2a", 0, 0, -0.0121], ["C", "8c", 0.1097, 0.3145, 0.7823], ["C", "8c", 0.1836, 0.7939, 0.7209], ["H", "8c", 0.0776, 0.3869, 0.6802], ["H", "8c", 0.1169, 0.8539, 0.6291], ["H", "8c", 0.115, 0.6742, 0.3668], ["H", "8c", 0.1897, 0.2696, 0.1685], ["S", "8c", 0.0608, 0.7419, 0.8891], ["I", "2a", 0, 0, 0.3061]], "relaxed_in": "r²SCAN+rVV10", "before_relaxation": {"source": "a measured one from the Crystallography Open Database", "space_group": "I4", "cell": {"a": 8.905, "c": 8.331}, "sites": [["Cu", "2a", 0, 0, 0], ["C", "8c", 0.1097, 0.3118, 0.7823], ["C", "8c", 0.1809, 0.7967, 0.7226], ["H", "8c", 0.0817, 0.3751, 0.6893], ["H", "8c", 0.1223, 0.8553, 0.6435], ["H", "8c", 0.1262, 0.6723, 0.3548], ["H", "8c", 0.2057, 0.2805, 0.1682], ["S", "8c", 0.0599, 0.7419, 0.8878], ["I", "2a", 0, 0, 0.309]]}}, "notes_on_the_results": {"notes": ["DFT reaches this structure both by itself and after a learned potential has taken the relaxation's first steps. No distortion of lower symmetry was looked for, except any that an order of spins or orbitals brings, so the crystal may be unstable against one.", "The strongest bonds, judged by their lengths, form separate CuC₈H₁₆S₄I groups, and the shortest contact between those is H–H at 2.42 Å. Between atoms other than H it is C–S at 3.55 Å.", "The formation energy is relative to fcc Cu, graphite, H₂ molecules, orthorhombic S₈ and solid I₂.", "No moments survive from a start with parallel spins.", "The band gap is indirect, from the zone-boundary point k = (0.5, 0.5, 0) to a point near k = (0, 0, 0.48). The least direct gap lies at a point near k = (0, 0, 0.52). Here k is in the reciprocal axes of the conventional cell."]}, "run_times": {"relaxation_and_ground_state": ["The learned potential PET-MAD, first guess at the structure, which DFT may not use (30 atoms): 20 s on 4 vCPUs (AMD EPYC).", "r²SCAN+rVV10 single point, 2 runs (30 atoms, 3×3×3 k-mesh, spin-polarised): 8 s each on 16 vCPUs (AMD EPYC).", "r²SCAN+rVV10 single point (30 atoms, 3×3×3 k-mesh): 10 s on 4 vCPUs (AMD EPYC).", "r²SCAN+rVV10 relaxation, 4 runs (30 atoms): from 8 s (3×3×3 k-mesh, 4 steps) to 18 s (3×3×3 k-mesh, 11 steps) on 16 vCPUs (AMD EPYC), summing to 51 s.", "r²SCAN+rVV10 single point with band energies, 3 runs (30 atoms, 3×3×3 k-mesh): from 11 s (bands at 45 k-points) to 12 s (bands at 55 k-points) on 16 vCPUs (AMD EPYC), summing to 34 s.", "r²SCAN+rVV10+SOC single point with band energies (30 atoms, 3×3×3 k-mesh, bands at 12 k-points): 12 s on 16 vCPUs (AMD EPYC).", "Together these used 32 vCPU-minutes."]}}